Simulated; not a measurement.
{"formula": "NbV4Mo3", "space_group": "Pmmm", "property": "plasma frequency and Fermi velocity", "method": {"name": "r²SCAN", "program": "The DFT code and BoltzTraP2 26.3.1", "known_error": "In our tests on 28 metals, its plasma frequencies missed the measured ones by 13% in the median and were mostly too high, most of all in the magnets Fe and FeSn, at 1.7 and 2.6 times the measured."}, "notes": ["BoltzTraP2 interpolated the bands from 14762 irreducible k-points. The sums over the Fermi surface are at 300 K, without spin–orbit coupling. The plasma frequency is Drude's, unscreened. All electrons are taken to have one mean free path λ, which isn't calculated. Correlations that make electrons heavier are left out."], "values": {"plasma_frequency_eV": 6.58, "rms_fermi_velocity_1e5_m_per_s": 4.8, "resistivity_times_mean_free_path_1e-16_ohm_m2": 6.24, "lowest_plasma_frequency_eV": 5.9, "highest_plasma_frequency_eV": 7.42, "resistivity_times_mean_free_path_along_best_axis_1e-16_ohm_m2": 4.88, "resistivity_times_mean_free_path_along_worst_axis_1e-16_ohm_m2": 7.7}, "structure": {"cell": {"a": 3.078, "b": 4.339, "c": 8.753}, "sites": [["Nb", "1a", 0, 0, 0], ["V", "1f", 0.5, 0.5, 0], ["V", "1h", 0.5, 0.5, 0.5], ["V", "2s", 0.5, 0, 0.2594], ["Mo", "1c", 0, 0, 0.5], ["Mo", "2r", 0, 0.5, 0.251]], "relaxed_in": "r²SCAN", "starting_structure": "a calculated one from the Alexandria database"}, "ground_state": {"method": "r²SCAN", "program": "dft", "energy_above_hull_meV_per_atom": 42, "magnetic_order": "none"}, "notes_on_the_results": {"notes": ["The plasma frequency is 7.42 eV along a, 6.34 along b and 5.90 along c, with a root mean square of 6.58. On their own k-mesh, these sums have 1.05 states per eV and atom at the Fermi level.", "The resistivity times λ is 4.88 × 10⁻¹⁶ Ω m² along a, 6.86 along b and 7.70 along c, with a harmonic mean of 6.24."]}, "run_times": {"this_property": ["r²SCAN single point with band energies (8 atoms, 378 k-points, bands at 120 k-points): 19 s on 4 vCPUs (AMD EPYC).", "r²SCAN single point with band energies, 23 runs (8 atoms, 378 k-points): from 9 s (bands at 306 k-points) to 24 s (bands at 1,477 k-points) on 16 vCPUs (AMD EPYC), summing to 6.7 min.", "BoltzTraP2, band interpolation and Boltzmann transport, 4 runs (8 atoms, 10 bands): from 8 s (120 irreducible k-points) to 36 s (2,004 irreducible k-points) on 4 vCPUs (AMD EPYC), summing to 70 s.", "BoltzTraP2, band interpolation and Boltzmann transport, 2 runs (8 atoms, 10 bands): 2.0 min (5,336 irreducible k-points) and 16 min (14,762 irreducible k-points) on 32 vCPUs.", "Together these used 11 vCPU-hours."]}}